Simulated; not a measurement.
{"formula": "Cr2As", "space_group": "P4/nmm", "property": "optical response and colour of a metal", "method": {"name": "r²SCAN", "program": "dft", "known_error": "In our tests on 21 metals, its reflectance near 633 nm missed the measured one by 4 percentage points in the median, but by 19 to 28 in copper, TiN and AuAl₂, and in an earlier test by 38 in VN."}, "notes": ["The spectrum is that of independent particles, without local fields or spin–orbit coupling. The free electrons' damping isn't calculated, but taken as 0.1 eV. The transitions between bands are smeared by 0.1 eV, and their lifetimes, which would smooth peaks and dips, are left out.", "A reflectance is a flat surface's at normal incidence, and the colour is that of its mirror reflection in daylight. They and ε are means over polarisations. The film is free-standing and has that mean ε, and the sunlight is AM1.5G. The sphere is far smaller than the wavelength, and a value for a range is a mean over photon energy. The dip is the lowest clear local minimum from 390 to 750 nm, and its place is only rough.", "These are the figures of the magnetic order that is given, and can change much with that order. The plasma energy and colour can be far off if the moments are false. Its magnetic order, with its orbitals, has less symmetry than the structure, and so adds to any difference between polarisations. Domains, or warmth, would average that part out.", "The lowest plasmon is taken as the first energy at which ε₁ rises through zero with an ε₂ under 2, or under 5 if that zero is sharp. The strongest peak of energy loss can lie far higher. Over 8 eV ε₁ often grazes zero, so the plasmon can be many eV wide, and another zero could have counted. Its energy hasn't been tested against measurement.", "The remaining notes are on the crystal's structure and ground state.", "r²SCAN puts the magnetic metals Cr, Fe and Co too low in energy beside many of their compounds, so one that has been made can seem unstable, most of all where that element is among its competing phases.", "A non-collinear magnetic order, of which none was calculated, may be lower.", "r²SCAN can give a metal moments that are too large, or that the real one lacks, and can choose the wrong order.", "r²SCAN's large moments on Cr made several metals' volumes over 5% too large in our tests."], "caution": "The crystal's structure or ground state is in some doubt; see the notes after the results.", "values": {"unscreened_plasma_energy_of_free_electrons_eV": 2.9, "polarisation_of_plasmon_and_onset": "across c", "lowest_plasmon_eV": 18.26, "interband_onset_eV": null, "reflectance_percent": {"450 nm": 42, "550 nm": 44, "633 nm": 40, "650 nm": 40}, "permittivity_at_633_nm": {"ε1": 5.5, "ε2": 12}, "dip_in_reflectance": {"wavelength_nm": 650, "reflectance_percent": 40}, "interband_ε2": {"0.5 eV": 55, "0.75 eV": 28, "1 eV": 27, "1.25 eV": 21, "1.5 eV": 20, "2 eV": 12, "3 eV": 13, "5 eV": 10}, "colour_CIELAB": {"L*": 72, "a*": -3, "b*": 1, "C*": 4}, "sunlight_absorbed_by_an_opaque_piece_percent": 51, "daylight_through_a_10_nm_film_percent": 31, "width_of_hyperbolic_range_eV": null, "absorption_of_a_small_sphere_in_water_um2_per_um3": {"400 to 700 nm": 14, "700 to 1350 nm": 6.5}, "mean_interband_ε2_from_800_to_2500_nm": 28}, "structure": {"origin_choice": 2, "cell": {"a": 3.795, "c": 6.491}, "sites": [["Cr", "2a", 0.75, 0.25, 0], ["Cr", "2c", 0.25, 0.25, 0.3376], ["As", "2c", 0.25, 0.25, 0.7251]], "relaxed_in": "r²SCAN", "starting_structure": "a measured one from the Crystallography Open Database"}, "ground_state": {"method": "r²SCAN", "program": "dft", "energy_above_hull_meV_per_atom": 74, "magnetic_order": "antiferromagnetic"}, "notes_on_the_results": {"notes": ["The free electrons' plasma energy is 2.90 eV (3.0 across c and 2.7 along c). The plasmon is given for light polarised across c, where the crystal conducts best. That polarisation's ε₁ first rises through zero at 0.40 eV, but with an ε₂ of 69 that is too damped to count as a plasmon. The lowest zero that is sharp, or has little loss, is the plasmon at 18.26 eV.", "Up to 8 eV, the mean ε₂ of the transitions between bands has a local peak of 56 at 0.4 eV. For light polarised across c, the ε₂ of the transitions between bands is already over 1 at 0.3 eV, the lowest energy that is looked at, so no onset is given. A clear window, in which it stays under 1 just above the plasmon, is looked for only where the plasmon lies under 5 eV.", "At 633 nm, depending on the polarisation, the reflectance runs from 36 to 44%, a contrast of 8 points.", "Between 0.5 and 5 eV, a small sphere of it in water absorbs with its most prominent peak at 1.80 eV, where its cross-section for each volume is 13 μm² per μm³ and ε is 1.7 + 12i for the polarisation that absorbs most. By 5 eV that cross-section has risen further, to 44. The sphere's plasmon needs ε₁ near −3.5 and a small ε₂.", "From 0.77 eV to 1.75 eV, ε₁ is negative for one polarisation and positive for another, and that is the widest of several such stretches. But to count as hyperbolic it has to be larger in size than ε₂ in both, and no such range is 0.05 eV wide. Within that stretch it comes nearest at 0.83 eV, where ε is −2.8 + 29i across c and 4.3 + 16i along c.", "The order of its spins splits polarisations that the structure makes alike, so its contrast between polarisations and any hyperbolic range may owe something to that order, and aren't given as values.", "The remaining notes are on the crystal's structure and ground state.", "Its volume ends 14% larger than in the measured structure from which it began, which is beyond the usual error.", "In its magnetic order, a distortion strains the crystal by up to 1.8% and shifts atoms by up to 0.03 Å, which is averaged out in the structure that is given."]}, "run_times": {"this_property": ["r²SCAN single point with independent-particle optics (6 atoms, 972 k-points, 49 empty bands, spin-polarised): 27 min on 4 vCPUs (AMD EPYC)."]}}